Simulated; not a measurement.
{"formula": "La2CuS4", "space_group": "P2_1/c", "property": "orbital make-up of the electronic states", "method": {"name": "r²SCAN, with Löwdin's projections of the states", "program": "our DFT code", "known_error": "In our tests on 61 crystals, our DFT code and VASP agreed within 0.05 eV on a centre and 1 point on a share nine times in ten, but another choice of orbitals often changes a share by 10 to 60% of itself, and typically moves a centre by 0.1 eV, or by 0.3 for an early metal's d and 0.7 for a metal's p."}, "notes": ["Our DFT code projects the states on free atoms' orbitals, made orthogonal by Löwdin's method, and our own script averages over energy, so counts and shares are approximate.", "A shell's centre is the mean energy of the middle 80% of its filled states, over all its element's atoms, and its marks are the means around their 10% and 90% points. Its count includes its share of the bonds, so a formally empty shell has one too.", "Energies are from the valence-band top, and states are counted down to −12 eV, or −17 for La 5d and S 3p. A shell may have gaps between its marks, so its centre is a mean and needn't be a level. Weight in a distant band can pull a mark far out, and the centre too.", "The shares of the highest filled and the lowest empty state are means over any states that are degenerate with them. Those within 0.3 eV can differ, since a flatter band nearby can outweigh that state.", "The rest of the states lies in shells that aren't named, such as most elements' outer s, or in no orbital, as between the atoms. Most metals' empty p shells aren't projected on, so their neighbours' counts and shares take in part of that weight.", "The d shell of La is wide enough to take in part of the neighbours' states, so its weight in the filled states can be too high.", "The f shell of La is empty in the free atom, so its count is mixed in from other states, and its weight in the filled states depends much on the projection.", "r²SCAN puts the empty f levels of La too low, so their share of the lowest empty states can be too high.", "The remaining notes are on the crystal's structure and ground state.", "r²SCAN puts Cu's and Ag's filled d levels too high, so such a compound's gap is typically 0.6 to 1.1 eV too narrow, and can close."], "caution": "The crystal's structure or ground state is in some doubt; see the notes after the results.", "values": {"filled_shells": {"La 5d": {"electrons_per_atom": 1.8, "centre_eV": null, "lower_mark_eV": null, "upper_mark_eV": -0.9}, "La 4f": {"electrons_per_atom": 0.2, "centre_eV": -1.73, "lower_mark_eV": -3.8, "upper_mark_eV": -0.4}, "Cu 3d": {"electrons_per_atom": 9.7, "centre_eV": -1.77, "lower_mark_eV": -3.5, "upper_mark_eV": -0.6}, "S 3p": {"electrons_per_atom": 4.7, "centre_eV": -2.86, "lower_mark_eV": -4.8, "upper_mark_eV": -0.8}}, "shares_within_0.3_eV_of_the_valence_band_top_percent": {"S 3p": 53, "Cu 3d": 35, "La 5d": 6, "La 4f": 3, "the rest": 3}, "shares_within_0.3_eV_of_the_conduction_band_bottom_percent": {"La 5d": 46, "S 3p": 21, "La 4f": 20, "Cu 3d": 1, "the rest": 11}, "shares_of_the_highest_filled_state_percent": {"S 3p": 60, "Cu 3d": 29, "La 5d": 5, "La 4f": 3, "the rest": 2}, "shares_of_the_lowest_empty_state_percent": {"La 5d": 47, "S 3p": 27, "La 4f": 10, "Cu 3d": 2, "the rest": 14}}, "structure": {"cell": {"a": 7.76, "b": 7.584, "c": 10.919, "beta": 104.66}, "sites": [["La", "4e", 0.0295, 0.1251, 0.3249], ["La", "4e", 0.4404, 0.2021, 0.139], ["Cu", "4e", 0.1776, 0.6163, 0.4959], ["S", "4e", 0.0539, 0.2123, 0.5867], ["S", "4e", 0.2527, 0.605, 0.707], ["S", "4e", 0.2903, 0.0675, 0.875], ["S", "4e", 0.3897, 0.5548, 0.0259]], "relaxed_in": "r²SCAN", "starting_structure": "a measured one from the Crystallography Open Database"}, "ground_state": {"method": "r²SCAN", "program": "our DFT code", "energy_above_hull_meV_per_atom": 1, "magnetic_order": "none"}, "notes_on_the_results": {"notes": ["Part of La 5d lies far down, among the s bands, which pull its lower mark down to −12.1 eV, and can pull its centre too, which comes out at −3.83 eV, so neither is given as a value.", "The remaining notes are on the crystal's structure and ground state.", "Learned potentials relaxed some other structures of this formula and put them higher, and DFT didn't calculate them, so one may still be lower."]}, "run_times": {"this_property": ["Our DFT code, r²SCAN single point with density of states (28 atoms, 48 k-points, 384-point k-mesh for the density of states): 2.4 min on 16 vCPUs (AMD EPYC)."]}}